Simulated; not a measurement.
{"formula": "CsLaO2", "space_group": "R-3m", "property": "band gap", "method": {"name": "HSE06, without phonons or spin–orbit coupling, but for the values that name the coupling", "program": "dft", "known_error": "In our tests on 150 semiconductors to which it gave 1 to 4 eV, HSE06 missed the measured gap by 0.3 eV on average, and was up to about 1 eV too narrow in ionic ones."}, "notes": ["In our tests on 16 gaps under 4 eV, HSE06 with the coupling was 0.2 eV narrower than measured on average, and it can be 1 eV narrower in an ionic crystal.", "Coordinates of k are in the reciprocal axes of the conventional cell."], "structure": {"cell": {"a": 3.77, "c": 20.691}, "sites": [["Cs", "3a", 0, 0, 0], ["La", "3b", 0, 0, 0.5], ["O", "6c", 0, 0, 0.2236]], "relaxed_in": "r²SCAN", "starting_structure": "a calculated one from the Alexandria database"}, "values": {"band_gap_eV": 3.98, "gap_type": "direct", "valence_top_at": "zone-boundary point k = (0, 0.5, 1)", "conduction_bottom_at": "zone-boundary point k = (0, 0.5, 1)", "least_direct_gap_eV": 3.98, "band_gap_with_spin_orbit_eV": 3.91}, "ground_state": {"method": "r²SCAN", "program": "dft", "energy_above_hull_meV_per_atom": 0, "band_gap_eV": 3.04, "magnetic_order": "none"}, "notes_on_the_results": {"notes": ["The gap with spin–orbit coupling is HSE06's, less the 0.07 eV that the coupling takes from the gap in r²SCAN on this structure."]}, "run_times": {"this_property": ["HSE06 single point with band energies (4 atoms, 64 k-points, bands at 3 k-points): 6 s on 16 vCPUs (Intel Xeon).", "r²SCAN+SOC single point with band energies (4 atoms, 108 k-points, with a search for the band edges over many further k-points): 9 s on 4 vCPUs (AMD EPYC).", "Together these used 2.2 vCPU-minutes.", "Of these, the runs added for a study of the band edges with spin–orbit coupling (methods run: r²SCAN+SOC) used 36 vCPU-seconds.", "A calculation may also rest on runs that weren't added for it."]}}